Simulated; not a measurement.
{"formula": "Nb4Rh5Ir", "space_group": "P-1", "property": "relaxed structure and formation energy", "method": {"name": "r²SCAN", "program": "dft", "known_error": "On alloys and other crystals with few anions or none in our tests, it missed measured formation enthalpies by 0.05 eV per atom and volumes by 1.5% on average. Its competing phases and elements may have used any of our builds. Put on one zero, their energies agreed within 0.13 meV per atom in nine of ten, but about one magnetic run in fifty ended in another state."}, "notes": ["A learned potential took the relaxation's first steps, and DFT finished it. No distortion of lower symmetry was looked for, except any that an order of spins or orbitals brings, so the crystal may be unstable against one.", "The values with spin–orbit coupling rest on a further run, with no atom moved. All the others leave it out.", "The hull is built from a list of measured and predicted phases of these elements, in the same method. Most of those were relaxed by a learned potential and then loosely by DFT, which in a few left the potential's cell as it was.", "In our tests the cohesive energies of 22 transition metals missed by 0.4 eV per atom on average, and a compound carries its elements' errors in proportion.", "The states at the Fermi level are averaged over about 0.1 eV.", "A label such as Nb1 counts that element's sites, in the structure's order.", "The formation energy is relative to bcc Nb, fcc Rh and fcc Ir.", "Our list of phases has no other structure of this formula, so none was compared."], "values": {"formation_energy_eV_per_atom": -0.511, "energy_above_hull_meV_per_atom": 46, "cohesive_energy_eV_per_atom": 6.52, "band_gap_eV": 0.0, "states_at_fermi_level_per_eV_per_atom": 0.7, "unenhanced_sommerfeld_coefficient_mJ_per_K2_per_mol_of_atoms": 1.65, "density_g_per_cm3": 11.7, "volume_Å3_per_atom": 15.3, "magnetic_order": "none", "formation_energy_with_spin_orbit_eV_per_atom": -0.51, "band_gap_with_spin_orbit_eV": 0.0, "states_at_fermi_level_with_spin_orbit_per_eV_per_atom": 0.71, "dimensions_of_bonding": 3, "is_polar": false, "nearest_neighbours_Å": {"Nb–Rh": 2.67, "Nb–Ir": 2.7}, "neighbours": {"Nb1": "8 Rh at 2.67 to 2.94 Å, 1 Ir at 2.70 Å and 3 Nb (1 at 2.83, 1 at 2.96 and 1 at 2.97 Å) [cuboctahedron]", "Nb2": "7 Rh at 2.68 to 2.83 Å, 2 Ir at 2.70 and 2.87 Å and 3 Nb (1 at 2.87, 1 at 2.96 and 1 at 2.97 Å) [cuboctahedron]", "Rh1": "4 Nb (2 at 2.67 and 2 at 2.68 Å), 2 Ir at 2.77 Å and 6 Rh (2 at 2.78 and 4 at 2.80 Å) [cuboctahedron]", "Rh2": "7 Nb at 2.73 to 2.94 Å, 4 Rh (1 at 2.80, 2 at 2.81 and 1 at 2.83 Å) and 1 Ir at 2.82 Å [cuboctahedron]", "Rh3": "6 Nb at 2.68 to 2.83 Å, 5 Rh at 2.78 to 2.88 Å and 1 Ir at 2.82 Å [cuboctahedron]", "Ir": "6 Nb (4 at 2.70 and 2 at 2.87 Å) and 6 Rh (2 at 2.77 and 4 at 2.82 Å) [cuboctahedron]"}, "lowest_mixture_of_other_formulas": [{"formula": "NbRh3", "space_group": "P6_3/mmc", "share_of_atoms": 0.667, "formation_energy_eV_per_atom": -0.582, "structure_is_from": "the Materials Project"}, {"formula": "Nb3Ir", "space_group": "Pm-3n", "share_of_atoms": 0.267, "formation_energy_eV_per_atom": -0.487, "structure_is_from": "the Materials Project"}, {"formula": "NbIr", "space_group": "Cmcm", "share_of_atoms": 0.067, "formation_energy_eV_per_atom": -0.59}], "energy_above_that_mixture_meV_per_atom": 46}, "structure": {"cell": {"a": 4.778, "b": 5.537, "c": 6.318, "alpha": 76.39, "beta": 74.41, "gamma": 74.93}, "sites": [["Nb", "2i", 0.1932, 0.8136, 0.6202], ["Nb", "2i", 0.3745, 0.6173, 0.1935], ["Rh", "1a", 0, 0, 0], ["Rh", "2i", 0.2122, 0.3077, 0.5978], ["Rh", "2i", 0.3941, 0.0992, 0.2051], ["Ir", "1c", 0, 0.5, 0]], "relaxed_in": "r²SCAN", "before_relaxation": {"source": "a calculated one from the Alexandria database", "space_group": "P-1", "cell": {"a": 4.821, "b": 5.584, "c": 6.367, "alpha": 76.48, "beta": 74.39, "gamma": 74.96}, "sites": [["Nb", "2i", 0.1947, 0.8121, 0.6183], ["Nb", "2i", 0.3762, 0.6154, 0.1933], ["Rh", "1a", 0, 0, 0], ["Rh", "2i", 0.2108, 0.3072, 0.5985], ["Rh", "2i", 0.3947, 0.0992, 0.2042], ["Ir", "1c", 0, 0.5, 0]]}}, "notes_on_the_results": {"notes": ["No lower state came from starting with parallel spins."]}, "run_times": {"relaxation_and_ground_state": ["The learned potential PET-MAD, first guess at the structure, which DFT may not use (10 atoms): 15 s on 4 vCPUs (AMD EPYC).", "r²SCAN single point (10 atoms, 60 k-points, spin-polarised): 12 s on 4 vCPUs (AMD EPYC).", "r²SCAN single point, 4 runs (10 atoms): from 10 s (240 k-points, light settings) to 21 s (616 k-points) on 16 vCPUs (AMD EPYC), summing to 59 s.", "r²SCAN relaxation (10 atoms, 240 k-points, 6 steps): 13 s on 16 vCPUs (AMD EPYC).", "r²SCAN single point with band energies (10 atoms, 288 k-points, bands at 742 k-points): 26 s on 16 vCPUs (AMD EPYC).", "r²SCAN single point with density of states (10 atoms, 120 k-points, 960-point k-mesh for the density of states): 10 s on 16 vCPUs (AMD EPYC).", "r²SCAN+SOC single point with density of states (10 atoms, 120 k-points, 960-point k-mesh for the density of states): 62 s on 16 vCPUs (AMD EPYC).", "Together these used 47 vCPU-minutes."]}}